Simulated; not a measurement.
{"material": "amorphous Sc₁O₁.₂₉N₀.₁₄ on InAlAs₂", "family": "amorphous insulators on silicon, germanium and other cubic channels", "design": {"channel": "InAlAs2", "host": "Sc", "guest": null, "share": 0.3, "nitrogen": 0.1}, "what": "one periodic stack of amorphous Sc₁O₁.₂₉N₀.₁₄ and InAlAs₂(001), with two interfaces", "formula": "Al24In24Sc62As40N10O90", "method": "A stack is periodic, with two abrupt interfaces on InAlAs₂(001), and has no native oxide, interlayer, hydrogen or fixed charge. Both of the channel's faces end in Al and In. The insulator has just enough extra anions to take the electrons of the faces' cut bonds. The channel is an unstrained, ordered cell of eight atoms, and not a random alloy. The insulator was melted and quenched between the faces by the learned potential PET-MAD, with every mass set to 25 u, under restraints that keep the channel whole, its back bonds free of anions, the anions apart and the film unpolarised. Then r²SCAN relaxed it for up to about eight steps at one k-point, with the channel's inner planes held, and lined up the two sides by the potentials at their atoms. The insulator's edges are medians over 6 cells of the glass alone, which PET-MAD quenched and r²SCAN relaxed. They are from PBE0 with 1/ε∞ of exact exchange, in one snapshot of PET-MAD's zero-point and 300 K vibrations. The channel's edges are HSE06's at r²SCAN's lattice, with the valence edge raised as spin–orbit coupling raises r²SCAN's. The code is our DFT code, but for the channel's lattice and spin–orbit shift and the glass's ε∞, which are VASP's.", "check_against_measurements": {"summary": "This method failed its check, against internal photoemission from one group on 12 channels and photoemission from seven groups on silicon. Between channels, a change in the insulator's conduction edge over the channel's valence edge was 0.68 eV off (root mean square), where 0.5 was allowed and predicting no change gives 0.70. A change of insulator was 0.69 eV off for electrons, against 0.64, and 0.87 for holes, against 0.92. Without silica, both were about twice as far off as predicting no change. Against internal photoemission, the conduction edges of insulators other than silica lay 0.5 eV too low on silicon, on average, and 0.5 eV too high on germanium. Barriers for holes were 0.7 eV too high on average, and Al₂O₃'s and HfO₂'s on silicon 0.9 to 2.3 eV too high. Nine of the alloy channels weren't compared, SiGe among them. The channel's gap, which the barrier for electrons subtracts, is unchecked, as are the density, the permittivity and the bonds.", "properties": {}}, "caveats": ["The potential feels no long-range field, and it sets where the ions near the interface end up, and so the interface's dipole. Melting eight pairs again in r²SCAN moved their mean barriers by up to 0.7 eV, and the standard errors leave that out.", "A stack has a gap if r²SCAN gives it over 0.3 eV at its one k-point. The others are averaged in, and the mean is unsound if they are the majority.", "By our own rule, a cell is partly crystallised if its cations' strongest Bragg peak is over half a perfect crystal's. Glassy ones have 0.15 to 0.4 of it, and some lie between.", "The hybrid's gaps of these glasses can miss those of real films by about 2 eV either way. Silica's is 9.9 eV against a measured 8.9 (Afanas'ev and Stesmans, 2000)."], "this_stack": {"electron_barrier_ev": 1.715, "hole_barrier_ev": 1.979, "r2scan_gap_at_one_k_point_ev": 1.887}, "mean_of_all_stacks": {"electron_barrier_ev": 1.767, "hole_barrier_ev": 1.927, "percent_with_a_gap": 100.0}, "partly_crystallised": false, "strongest_bragg_peak_of_the_cations": 0.303, "mean_atom_of_the_channel_faces": {"bonds_to_insulator_anions": 1.875, "bonds_to_insulator_cations": 0.438, "bonds_along_the_face": 0.0, "share_with_under_four_bonds": 0.125}, "largest_force_left_ev_angstrom": 0.13, "quench_ps": 13.8, "structure_from_learned_potential": {"lattice_angstrom": [[11.771, 0.0, 0.0], [0.0, 11.771, 0.0], [0.0, 0.0, 32.618]], "sites_fractional": [["Al", 0.0114, 0.9505, 0.4639], ["In", 0.2539, 0.2863, 0.4547], ["Al", 0.9815, 0.503, 0.4457], ["In", 0.206, 0.6982, 0.4471], ["Al", 0.5114, 0.0256, 0.4559], ["In", 0.7497, 0.2142, 0.4468], ["Al", 0.4933, 0.4839, 0.4566], ["In", 0.7979, 0.7942, 0.4389], ["As", 0.1054, 0.3747, 0.4042], ["As", 0.3783, 0.135, 0.4109], ["As", 0.1166, 0.8656, 0.4053], ["As", 0.3905, 0.6212, 0.4106], ["As", 0.6166, 0.3662, 0.4098], ["As", 0.9066, 0.1041, 0.4092], ["As", 0.6115, 0.8818, 0.409], ["As", 0.8759, 0.6245, 0.3983], ["Al", 0.998, 0.2425, 0.3612], ["In", 0.2511, 0.0022, 0.363], ["Al", 0.0005, 0.749, 0.3586], ["In", 0.2502, 0.4993, 0.3615], ["Al", 0.4974, 0.2493, 0.3625], ["In", 0.7528, 0.0027, 0.3614], ["Al", 0.5012, 0.751, 0.3629], ["In", 0.739, 0.4907, 0.3597], ["As", 0.1142, 0.125, 0.3158], ["As", 0.3858, 0.375, 0.3158], ["As", 0.1142, 0.625, 0.3158], ["As", 0.3858, 0.875, 0.3158], ["As", 0.6142, 0.125, 0.3158], ["As", 0.8858, 0.375, 0.3158], ["As", 0.6142, 0.625, 0.3158], ["As", 0.8858, 0.875, 0.3158], ["Al", 0.0, 0.0, 0.2707], ["In", 0.25, 0.25, 0.2707], ["Al", 0.0, 0.5, 0.2707], ["In", 0.25, 0.75, 0.2707], ["Al", 0.5, 0.0, 0.2707], ["In", 0.75, 0.25, 0.2707], ["Al", 0.5, 0.5, 0.2707], ["In", 0.75, 0.75, 0.2707], ["As", 0.1142, 0.375, 0.2255], ["As", 0.3858, 0.125, 0.2255], ["As", 0.1142, 0.875, 0.2255], ["As", 0.3858, 0.625, 0.2255], ["As", 0.6142, 0.375, 0.2255], ["As", 0.8858, 0.125, 0.2255], ["As", 0.6142, 0.875, 0.2255], ["As", 0.8858, 0.625, 0.2255], ["Al", 0.0, 0.25, 0.1804], ["In", 0.25, 0.0, 0.1804], ["Al", 0.0, 0.75, 0.1804], ["In", 0.25, 0.5, 0.1804], ["Al", 0.5, 0.25, 0.1804], ["In", 0.75, 0.0, 0.1804], ["Al", 0.5, 0.75, 0.1804], ["In", 0.75, 0.5, 0.1804], ["As", 0.1142, 0.125, 0.1353], ["As", 0.3858, 0.375, 0.1353], ["As", 0.1142, 0.625, 0.1353], ["As", 0.3858, 0.875, 0.1353], ["As", 0.6142, 0.125, 0.1353], ["As", 0.8858, 0.375, 0.1353], ["As", 0.6142, 0.625, 0.1353], ["As", 0.8858, 0.875, 0.1353], ["Al", 0.9996, 0.0008, 0.0896], ["In", 0.2566, 0.251, 0.089], ["Al", 0.0001, 0.5003, 0.0916], ["In", 0.2487, 0.7527, 0.0867], ["Al", 0.5018, 0.0002, 0.0916], ["In", 0.7511, 0.2533, 0.088], ["Al", 0.4966, 0.5062, 0.086], ["In", 0.7473, 0.7537, 0.0879], ["As", 0.1209, 0.3886, 0.0456], ["As", 0.4153, 0.1382, 0.0462], ["As", 0.1106, 0.8839, 0.0425], ["As", 0.3855, 0.6342, 0.0371], ["As", 0.6154, 0.3796, 0.0388], ["As", 0.9014, 0.1332, 0.0419], ["As", 0.6079, 0.8817, 0.0423], ["As", 0.8994, 0.6328, 0.0447], ["Al", 0.0594, 0.2388, 0.9986], ["In", 0.2566, 0.0311, 0.0097], ["Al", 0.0066, 0.7469, 0.9917], ["In", 0.2129, 0.5411, 0.9947], ["Al", 0.5371, 0.234, 0.9864], ["In", 0.7264, 0.0381, 0.005], ["Al", 0.4627, 0.7998, 0.9914], ["In", 0.7811, 0.4908, 0.0037], ["O", 0.1169, 0.0112, 0.4949], ["Sc", 0.0141, 0.6491, 0.751], ["O", 0.4265, 0.0288, 0.7394], ["Sc", 0.721, 0.2844, 0.6926], ["O", 0.253, 0.7667, 0.8919], ["Sc", 0.7125, 0.7001, 0.7156], ["O", 0.4219, 0.3698, 0.7734], ["O", 0.5965, 0.8443, 0.6988], ["O", 0.3778, 0.5481, 0.5544], ["O", 0.8774, 0.0754, 0.9272], ["O", 0.4331, 0.5916, 0.7803], ["O", 0.7538, 0.6954, 0.8433], ["O", 0.566, 0.3333, 0.709], ["O", 0.5702, 0.5331, 0.4996], ["Sc", 0.2705, 0.6803, 0.5608], ["O", 0.7365, 0.1797, 0.5971], ["Sc", 0.402, 0.0949, 0.8618], ["Sc", 0.6291, 0.5598, 0.6393], ["O", 0.9225, 0.7617, 0.7856], ["O", 0.9906, 0.2661, 0.9504], ["Sc", 0.7558, 0.1281, 0.7778], ["Sc", 0.5289, 0.6455, 0.5547], ["O", 0.4369, 0.9584, 0.495], ["N", 0.2337, 0.6821, 0.6225], ["Sc", 0.1024, 0.568, 0.6191], ["O", 0.9933, 0.6633, 0.6504], ["Sc", 0.2747, 0.2846, 0.9387], ["Sc", 0.3562, 0.5741, 0.6471], ["Sc", 0.1881, 0.3894, 0.5596], ["O", 0.225, 0.1572, 0.638], ["Sc", 0.8908, 0.9014, 0.9159], ["O", 0.3501, 0.7047, 0.6933], ["N", 0.9052, 0.8547, 0.4855], ["O", 0.8071, 0.0955, 0.8336], ["N", 0.1729, 0.157, 0.9728], ["O", 0.5608, 0.1658, 0.8657], ["Sc", 0.6424, 0.3104, 0.8404], ["Sc", 0.2615, 0.3894, 0.7428], ["Sc", 0.7546, 0.5123, 0.5232], ["O", 0.8985, 0.8098, 0.9643], ["Sc", 0.8792, 0.5347, 0.6652], ["O", 0.2553, 0.5532, 0.8507], ["O", 0.5214, 0.0914, 0.5672], ["Sc", 0.4576, 0.2036, 0.7612], ["Sc", 0.368, 0.8206, 0.8491], ["O", 0.3613, 0.831, 0.7828], ["Sc", 0.9091, 0.3048, 0.6179], ["N", 0.0777, 0.5986, 0.4696], ["O", 0.026, 0.2225, 0.7923], ["O", 0.8756, 0.5695, 0.7246], ["O", 0.8897, 0.8435, 0.5839], ["O", 0.2257, 0.4359, 0.6223], ["O", 0.5496, 0.9157, 0.6154], ["O", 0.7188, 0.9798, 0.548], ["Sc", 0.8934, 0.8041, 0.6462], ["O", 0.3415, 0.2384, 0.7132], ["O", 0.5084, 0.7188, 0.8542], ["Sc", 0.6151, 0.0706, 0.6298], ["O", 0.0466, 0.2987, 0.5732], ["O", 0.4598, 0.1535, 0.6449], ["O", 0.0322, 0.5723, 0.8798], ["Sc", 0.0511, 0.1081, 0.925], ["O", 0.5441, 0.7675, 0.9498], ["Sc", 0.5245, 0.4848, 0.7396], ["O", 0.4951, 0.6639, 0.621], ["O", 0.4724, 0.9359, 0.8762], ["Sc", 0.5373, 0.9148, 0.5533], ["O", 0.7705, 0.2567, 0.8887], ["Sc", 0.1743, 0.221, 0.8321], ["Sc", 0.0143, 0.4227, 0.9188], ["Sc", 0.6723, 0.357, 0.5935], ["O", 0.6746, 0.5136, 0.7713], ["N", 0.693, 0.9712, 0.7664], ["Sc", 0.4425, 0.3192, 0.6691], ["Sc", 0.1865, 0.6061, 0.904], ["N", 0.7659, 0.4005, 0.647], ["O", 0.1857, 0.7717, 0.5147], ["O", 0.8466, 0.8212, 0.7076], ["Sc", 0.3243, 0.0748, 0.6878], ["O", 0.3919, 0.8024, 0.5524], ["Sc", 0.992, 0.2127, 0.7305], ["Sc", 0.369, 0.1446, 0.5904], ["N", 0.6629, 0.1626, 0.965], ["O", 0.3892, 0.3931, 0.4793], ["O", 0.143, 0.2776, 0.5065], ["Sc", 0.12, 0.1245, 0.5404], ["Sc", 0.8292, 0.4479, 0.7717], ["Sc", 0.1334, 0.3122, 0.6571], ["O", 0.1766, 0.5606, 0.7628], ["Sc", 0.6653, 0.1489, 0.5347], ["O", 0.6463, 0.7508, 0.7739], ["O", 0.4273, 0.2856, 0.9581], ["O", 0.9596, 0.8329, 0.8636], ["O", 0.6147, 0.2201, 0.7862], ["Sc", 0.7741, 0.8412, 0.801], ["O", 0.8039, 0.3407, 0.8176], ["Sc", 0.8125, 0.2511, 0.9458], ["Sc", 0.5419, 0.8951, 0.7537], ["O", 0.9072, 0.0537, 0.7347], ["Sc", 0.473, 0.8159, 0.6555], ["O", 0.8294, 0.3903, 0.5609], ["O", 0.105, 0.9444, 0.7903], ["Sc", 0.0963, 0.9422, 0.8515], ["Sc", 0.7941, 0.8137, 0.5356], ["Sc", 0.9193, 0.2318, 0.8419], ["Sc", 0.2072, 0.8375, 0.9439], ["Sc", 0.0243, 0.6791, 0.5176], ["Sc", 0.9351, 0.3183, 0.5205], ["Sc", 0.2993, 0.6852, 0.7515], ["O", 0.3431, 0.8843, 0.9785], ["O", 0.6544, 0.5371, 0.5748], ["O", 0.2266, 0.3661, 0.806], ["O", 0.0577, 0.1089, 0.8634], ["O", 0.3294, 0.916, 0.6602], ["Sc", 0.7063, 0.0903, 0.8872], ["Sc", 0.2729, 0.9882, 0.7782], ["Sc", 0.4535, 0.396, 0.538], ["O", 0.7643, 0.664, 0.6528], ["Sc", 0.6085, 0.6217, 0.818], ["O", 0.789, 0.9649, 0.6422], ["Sc", 0.2839, 0.9174, 0.5178], ["O", 0.8468, 0.4272, 0.9505], ["Sc", 0.0762, 0.0652, 0.6404], ["O", 0.0849, 0.9422, 0.921], ["O", 0.9638, 0.5425, 0.8001], ["O", 0.0086, 0.0678, 0.5828], ["Sc", 0.0404, 0.9278, 0.7337], ["O", 0.0043, 0.4338, 0.6414], ["O", 0.1809, 0.03, 0.7209], ["O", 0.5991, 0.311, 0.5398], ["O", 0.6187, 0.1125, 0.4748], ["N", 0.184, 0.4465, 0.9377], ["O", 0.1174, 0.5637, 0.5575], ["O", 0.3348, 0.1441, 0.8039], ["O", 0.5197, 0.4112, 0.6235], ["O", 0.1199, 0.3321, 0.7166], ["O", 0.8394, 0.2967, 0.7365], ["Sc", 0.5871, 0.8183, 0.8962], ["N", 0.9905, 0.2027, 0.661], ["Sc", 0.9211, 0.6753, 0.8433], ["O", 0.2818, 0.206, 0.8837], ["O", 0.8848, 0.4359, 0.48], ["O", 0.587, 0.5925, 0.6971], ["Sc", 0.1135, 0.4824, 0.8252], ["O", 0.824, 0.2001, 0.5076], ["O", 0.6796, 0.1221, 0.6861], ["Sc", 0.7672, 0.9747, 0.7051], ["O", 0.3335, 0.2927, 0.5621], ["O", 0.3651, 0.4637, 0.6968], ["Sc", 0.3867, 0.4699, 0.8227], ["O", 0.2687, 0.9674, 0.8439], ["O", 0.0487, 0.9047, 0.6633], ["O", 0.626, 0.7722, 0.5366], ["O", 0.8512, 0.6462, 0.5262], ["Sc", 0.2022, 0.8006, 0.6684], ["O", 0.2615, 0.0439, 0.558], ["O", 0.0488, 0.3433, 0.8646], ["O", 0.1352, 0.7685, 0.7278], ["N", 0.1315, 0.6891, 0.9645], ["O", 0.5488, 0.456, 0.843], ["Sc", 0.8458, 0.0132, 0.5887], ["O", 0.7271, 0.9176, 0.8923]]}, "structure_after_r2scan": {"lattice_angstrom": [[11.771, 0.0, 0.0], [0.0, 11.771, 0.0], [0.0, 0.0, 32.618]], "sites_fractional": [["Al", 0.0011, 0.9419, 0.4657], ["In", 0.2428, 0.2777, 0.456], ["Al", 0.9729, 0.4949, 0.4462], ["In", 0.1972, 0.6888, 0.4482], ["Al", 0.5005, 0.0172, 0.4559], ["In", 0.7413, 0.2056, 0.4474], ["Al", 0.4865, 0.4736, 0.4559], ["In", 0.7903, 0.7844, 0.4405], ["As", 0.1004, 0.3697, 0.4046], ["As", 0.3717, 0.1315, 0.4114], ["As", 0.1122, 0.8604, 0.4073], ["As", 0.3852, 0.6174, 0.4118], ["As", 0.6136, 0.3597, 0.4098], ["As", 0.9014, 0.1, 0.4099], ["As", 0.6056, 0.8747, 0.4099], ["As", 0.872, 0.6204, 0.3984], ["Al", 0.9938, 0.2387, 0.3613], ["In", 0.2465, 0.9975, 0.3636], ["Al", 0.9976, 0.7465, 0.3591], ["In", 0.2468, 0.4958, 0.3622], ["Al", 0.4934, 0.2453, 0.3626], ["In", 0.7482, 0.9973, 0.3622], ["Al", 0.4969, 0.7466, 0.363], ["In", 0.7354, 0.4868, 0.3597], ["As", 0.1142, 0.125, 0.3158], ["As", 0.3858, 0.375, 0.3158], ["As", 0.1142, 0.625, 0.3158], ["As", 0.3858, 0.875, 0.3158], ["As", 0.6142, 0.125, 0.3158], ["As", 0.8858, 0.375, 0.3158], ["As", 0.6142, 0.625, 0.3158], ["As", 0.8858, 0.875, 0.3158], ["Al", 0.0, 0.0, 0.2707], ["In", 0.25, 0.25, 0.2707], ["Al", 0.0, 0.5, 0.2707], ["In", 0.25, 0.75, 0.2707], ["Al", 0.5, 0.0, 0.2707], ["In", 0.75, 0.25, 0.2707], ["Al", 0.5, 0.5, 0.2707], ["In", 0.75, 0.75, 0.2707], ["As", 0.1142, 0.375, 0.2255], ["As", 0.3858, 0.125, 0.2255], ["As", 0.1142, 0.875, 0.2255], ["As", 0.3858, 0.625, 0.2255], ["As", 0.6142, 0.375, 0.2255], ["As", 0.8858, 0.125, 0.2255], ["As", 0.6142, 0.875, 0.2255], ["As", 0.8858, 0.625, 0.2255], ["Al", 0.0, 0.25, 0.1804], ["In", 0.25, 0.0, 0.1804], ["Al", 0.0, 0.75, 0.1804], ["In", 0.25, 0.5, 0.1804], ["Al", 0.5, 0.25, 0.1804], ["In", 0.75, 0.0, 0.1804], ["Al", 0.5, 0.75, 0.1804], ["In", 0.75, 0.5, 0.1804], ["As", 0.1142, 0.125, 0.1353], ["As", 0.3858, 0.375, 0.1353], ["As", 0.1142, 0.625, 0.1353], ["As", 0.3858, 0.875, 0.1353], ["As", 0.6142, 0.125, 0.1353], ["As", 0.8858, 0.375, 0.1353], ["As", 0.6142, 0.625, 0.1353], ["As", 0.8858, 0.875, 0.1353], ["Al", 0.998, 0.0017, 0.0902], ["In", 0.2557, 0.2516, 0.0895], ["Al", 0.9996, 0.5, 0.092], ["In", 0.249, 0.7516, 0.0872], ["Al", 0.5051, 0.9982, 0.0904], ["In", 0.7492, 0.2536, 0.0882], ["Al", 0.4958, 0.5052, 0.0863], ["In", 0.7455, 0.7554, 0.0881], ["As", 0.1194, 0.3874, 0.0467], ["As", 0.4128, 0.1377, 0.0473], ["As", 0.1084, 0.8819, 0.0442], ["As", 0.3837, 0.6322, 0.0376], ["As", 0.6108, 0.3763, 0.0393], ["As", 0.8978, 0.134, 0.0431], ["As", 0.6131, 0.8824, 0.04], ["As", 0.8978, 0.6337, 0.0466], ["Al", 0.0537, 0.2376, 0.0011], ["In", 0.2535, 0.0292, 0.0117], ["Al", 0.0044, 0.7464, 0.9941], ["In", 0.2088, 0.5395, 0.9953], ["Al", 0.5293, 0.2273, 0.9873], ["In", 0.7411, 0.0294, 0.9982], ["Al", 0.4592, 0.7988, 0.9932], ["In", 0.7725, 0.4969, 0.0062], ["O", 0.1034, 0.0031, 0.4978], ["Sc", 0.0127, 0.6268, 0.75], ["O", 0.4058, 0.0256, 0.7402], ["Sc", 0.7037, 0.2757, 0.6953], ["O", 0.2493, 0.7627, 0.8938], ["Sc", 0.6501, 0.7088, 0.7046], ["O", 0.4022, 0.3625, 0.7745], ["O", 0.5408, 0.8359, 0.6942], ["O", 0.3648, 0.5377, 0.5512], ["O", 0.8722, 0.0644, 0.939], ["O", 0.4216, 0.5847, 0.7808], ["O", 0.7495, 0.6936, 0.8294], ["O", 0.5447, 0.3148, 0.7117], ["O", 0.5629, 0.5215, 0.4992], ["Sc", 0.2573, 0.6686, 0.5611], ["O", 0.7256, 0.1656, 0.5969], ["Sc", 0.3891, 0.093, 0.864], ["Sc", 0.6122, 0.5372, 0.6376], ["O", 0.9354, 0.7605, 0.7809], ["O", 0.9847, 0.2639, 0.953], ["Sc", 0.7342, 0.118, 0.7822], ["Sc", 0.5166, 0.6322, 0.554], ["O", 0.4243, 0.9513, 0.4953], ["N", 0.2203, 0.6727, 0.623], ["Sc", 0.0876, 0.5581, 0.6203], ["O", 0.981, 0.6549, 0.6546], ["Sc", 0.2653, 0.2822, 0.9409], ["Sc", 0.3428, 0.5652, 0.6505], ["Sc", 0.1753, 0.3801, 0.5616], ["O", 0.2051, 0.1501, 0.6396], ["Sc", 0.8817, 0.8955, 0.9188], ["O", 0.3296, 0.6964, 0.6931], ["N", 0.8983, 0.8424, 0.4877], ["O", 0.7826, 0.0959, 0.8385], ["N", 0.1667, 0.155, 0.9759], ["O", 0.5459, 0.1694, 0.8711], ["Sc", 0.6269, 0.3073, 0.8423], ["Sc", 0.2416, 0.3808, 0.7447], ["Sc", 0.7425, 0.4989, 0.5231], ["O", 0.893, 0.8073, 0.9679], ["Sc", 0.864, 0.5226, 0.6667], ["O", 0.2412, 0.5505, 0.8511], ["O", 0.5099, 0.0842, 0.5679], ["Sc", 0.441, 0.198, 0.7617], ["Sc", 0.3615, 0.8182, 0.8507], ["O", 0.3509, 0.8283, 0.784], ["Sc", 0.8946, 0.2914, 0.6189], ["N", 0.0697, 0.5881, 0.4711], ["O", 0.0087, 0.2146, 0.7957], ["O", 0.8875, 0.5305, 0.7253], ["O", 0.8728, 0.8272, 0.587], ["O", 0.2089, 0.4258, 0.6236], ["O", 0.5287, 0.9069, 0.6138], ["O", 0.7071, 0.9675, 0.5488], ["Sc", 0.8716, 0.791, 0.6489], ["O", 0.3209, 0.2289, 0.7139], ["O", 0.5065, 0.722, 0.8533], ["Sc", 0.5957, 0.0587, 0.6295], ["O", 0.0343, 0.2835, 0.5745], ["O", 0.4412, 0.1386, 0.6462], ["O", 0.0208, 0.5684, 0.8813], ["Sc", 0.0426, 0.1018, 0.93], ["O", 0.5302, 0.7602, 0.95], ["Sc", 0.5079, 0.4707, 0.7406], ["O", 0.4771, 0.6479, 0.619], ["O", 0.4631, 0.936, 0.8787], ["Sc", 0.5227, 0.905, 0.5518], ["O", 0.7686, 0.2514, 0.8939], ["Sc", 0.1568, 0.2154, 0.8357], ["Sc", 0.004, 0.4212, 0.9212], ["Sc", 0.6607, 0.339, 0.593], ["O", 0.6593, 0.498, 0.7699], ["N", 0.6728, 0.9628, 0.7635], ["Sc", 0.4238, 0.3062, 0.6702], ["Sc", 0.1752, 0.6046, 0.9048], ["N", 0.7492, 0.3883, 0.6481], ["O", 0.1727, 0.7634, 0.516], ["O", 0.7982, 0.808, 0.7129], ["Sc", 0.3026, 0.0663, 0.6892], ["O", 0.3758, 0.7975, 0.5545], ["Sc", 0.9755, 0.2009, 0.7344], ["Sc", 0.356, 0.1361, 0.5909], ["N", 0.6545, 0.1581, 0.9647], ["O", 0.3831, 0.3813, 0.4781], ["O", 0.1304, 0.2692, 0.5078], ["Sc", 0.105, 0.1155, 0.5441], ["Sc", 0.8161, 0.4377, 0.7737], ["Sc", 0.1159, 0.3011, 0.6592], ["O", 0.1714, 0.5487, 0.7614], ["Sc", 0.656, 0.1366, 0.5344], ["O", 0.613, 0.7375, 0.7651], ["O", 0.4184, 0.2825, 0.9601], ["O", 0.9548, 0.8278, 0.8669], ["O", 0.5948, 0.212, 0.7899], ["Sc", 0.7637, 0.8133, 0.7789], ["O", 0.789, 0.3389, 0.822], ["Sc", 0.8058, 0.2539, 0.9509], ["Sc", 0.5149, 0.8907, 0.7519], ["O", 0.8977, 0.0375, 0.7378], ["Sc", 0.4291, 0.8088, 0.6472], ["O", 0.8179, 0.3784, 0.5613], ["O", 0.0969, 0.9438, 0.7948], ["Sc", 0.0883, 0.9384, 0.8561], ["Sc", 0.7807, 0.8011, 0.5371], ["Sc", 0.9012, 0.2254, 0.846], ["Sc", 0.2056, 0.8339, 0.946], ["Sc", 0.0112, 0.6717, 0.5176], ["Sc", 0.9259, 0.309, 0.5209], ["Sc", 0.2878, 0.6801, 0.7519], ["O", 0.3397, 0.8846, 0.981], ["O", 0.6392, 0.5214, 0.5744], ["O", 0.2096, 0.3584, 0.8087], ["O", 0.0408, 0.103, 0.8679], ["O", 0.291, 0.91, 0.6577], ["Sc", 0.6865, 0.0929, 0.8943], ["Sc", 0.2611, 0.9856, 0.7812], ["Sc", 0.4429, 0.3841, 0.5371], ["O", 0.7439, 0.65, 0.6533], ["Sc", 0.5918, 0.619, 0.8145], ["O", 0.7708, 0.9493, 0.6436], ["Sc", 0.2693, 0.9099, 0.519], ["O", 0.8418, 0.4275, 0.9544], ["Sc", 0.0599, 0.0514, 0.645], ["O", 0.0826, 0.9377, 0.9239], ["O", 0.9555, 0.5378, 0.8015], ["O", 0.9958, 0.0521, 0.5867], ["Sc", 0.0298, 0.9116, 0.7407], ["O", 0.9877, 0.4227, 0.6412], ["O", 0.1622, 0.021, 0.7227], ["O", 0.5897, 0.299, 0.5386], ["O", 0.61, 0.102, 0.4747], ["N", 0.1751, 0.4452, 0.9388], ["O", 0.1037, 0.5539, 0.559], ["O", 0.3227, 0.1403, 0.8062], ["O", 0.5089, 0.3886, 0.6233], ["O", 0.1005, 0.3202, 0.7189], ["O", 0.8163, 0.2747, 0.7415], ["Sc", 0.5772, 0.8199, 0.8982], ["N", 0.9723, 0.1905, 0.6635], ["Sc", 0.9145, 0.6808, 0.8391], ["O", 0.2661, 0.199, 0.8869], ["O", 0.876, 0.4264, 0.4801], ["O", 0.553, 0.5713, 0.6932], ["Sc", 0.0965, 0.4733, 0.8297], ["O", 0.8149, 0.1901, 0.5081], ["O", 0.666, 0.1156, 0.6845], ["Sc", 0.761, 0.9809, 0.7053], ["O", 0.3214, 0.2844, 0.5625], ["O", 0.3465, 0.4495, 0.6975], ["Sc", 0.3706, 0.4651, 0.8233], ["O", 0.2609, 0.9639, 0.8467], ["O", 0.0191, 0.8905, 0.6681], ["O", 0.6118, 0.7619, 0.5368], ["O", 0.8371, 0.6352, 0.5261], ["Sc", 0.1728, 0.7872, 0.6695], ["O", 0.2492, 0.0364, 0.5593], ["O", 0.0362, 0.3375, 0.8673], ["O", 0.128, 0.7588, 0.7303], ["N", 0.1272, 0.6875, 0.9664], ["O", 0.5332, 0.4533, 0.8428], ["Sc", 0.8318, 0.0001, 0.5906], ["O", 0.7143, 0.9208, 0.9038]]}, "definitions": "The barrier for holes is the channel's valence edge less the insulator's, and that for electrons is the insulator's conduction edge less the channel's. By our own rule, the glass's valence edge passes over one filled level for every 20 anions, which in oxides usually puts it 0.2 to 0.7 eV under the highest, and with nitrogen can put it further. Its conduction edge passes over up to as many empty levels that are spread over fewer than ten atoms.", "run_times": ["r²SCAN and HSE06 on the channel's crystal in our DFT code (8 atoms): 322 s on 16 vCPUs (Intel Xeon).", "melt, quench and vibrations of the glass with PET-MAD, 6 runs (107 atoms): 2,250 to 2,379 s each on 4 vCPUs (AMD EPYC).", "r²SCAN relaxation of the glass in our DFT code, 6 runs (107 atoms): 133 to 619 s each on 16 vCPUs (AMD EPYC, Intel Xeon).", "levels of the glass in our DFT code, once with HSE06 and twice with dielectric-dependent PBE0, 6 runs (107 atoms): 190 to 621 s each on 16 vCPUs (AMD EPYC, Intel Xeon).", "melt and quench of the insulator on the channel with PET-MAD, 10 runs (250 atoms): 735 to 2,441 s each on 16 vCPUs (AMD EPYC, Intel Xeon).", "r²SCAN relaxation of the stack in our DFT code, 10 runs (250 atoms): 259 to 1,109 s each on 16 vCPUs (AMD EPYC, Intel Xeon)."]}